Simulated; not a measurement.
{"formula": "Ag2CdSnSe2S2", "space_group": "C2", "property": "lattice thermal conductivity", "of": {"temperature_K": 600}, "method": {"name": "the phonons' Boltzmann equation with three-phonon, four-phonon and isotope scattering, and wave-like tunnelling between branches, on forces from r²SCAN+rVV10", "program": "The DFT code, phono3py 4.13 and FourPhonon 1.3, with our own scripts for the force constants", "known_error": "In our tests near 300 K, some in PBEsol, crystals that were too anharmonic for this method or had imaginary modes came out at 0.3 to 4 times the measured value."}, "notes": ["Se and S are ordered here on sites with like surroundings, over which a real sample may mix them at random. The conductivity is the ordered model's. Scattering by disorder is left out, so the disordered alloy's may be several times lower, above all where it mixes unlike masses.", "Wavevectors q are in the reciprocal axes of the conventional cell.", "The values leave out spin–orbit coupling.", "The remaining notes are on the crystal's structure and ground state.", "r²SCAN+rVV10 puts Cu's and Ag's filled d levels too high, so such a compound's gap is typically 0.6 to 1.1 eV too narrow, and can close."], "caution": "Some of these results are doubtful; see the notes after them.", "values": {"conductivity_W_per_m_K": null}, "structure": {"cell": {"a": 13.42, "b": 5.813, "c": 5.84, "beta": 115.35}, "sites": [["Ag", "4c", 0.2498, 0, 0.2867], ["Cd", "2a", 0, 0.5089, 0], ["Sn", "2b", 0, 0.0143, 0.5], ["Se", "4c", 0.1295, 0.7674, 0.867], ["S", "4c", 0.1168, 0.2491, 0.372]], "relaxed_in": "r²SCAN+rVV10", "starting_structure": "a calculated one from the Open Quantum Materials Database"}, "ground_state": {"method": "r²SCAN+rVV10", "program": "dft", "energy_above_hull_meV_per_atom": 20, "magnetic_order": "none"}, "notes_on_the_results": {"notes": ["The conductivity isn't settled, since in displacements as large as thermal motion's at 600 K the cubic forces are 34.1% of the harmonic ones, and we trust force constants of the lattice at rest only up to 30%. The fitted force constants give no imaginary phonon.", "Its phonons' widths are on average 29.3% of their frequencies, counting none as over 100%, where we trust this perturbation theory only up to 8%. Without four-phonon scattering, whose calculated rates are unsure once they are so high, the mean width would be 11.4%. The solution itself came to 0.32 W/(m K), as a mean over directions. That and the figures below may be far off, and count as no values. In our tests, crystals that were too anharmonic mostly came out at 0.4 to 0.9 times their measured conductivities, but CuI at 4 times. The force constants were fitted to the forces in 178 randomly displaced supercells, with Born charges found by perturbation theory with r²SCAN.", "By direction, the solution came to 0.30 W/(m K) along a, 0.32 along b and 0.34 along c, and its principal values are 0.30, 0.32 and 0.34. The lowest lies 4° from the normal to b and c.", "The heat capacity is 1.59 MJ/(m³ K). In displacements as large as classical thermal motion's, the cubic forces are 34% of the harmonic ones. The strongest bonds set that figure, which says little of a loosely held atom. Over all the modes, most of which carry little heat, the phonons' widths are on average 29.3% of their frequencies, and would be 11.4% without four-phonon scattering. Four-phonon collisions make 53% of the scattering of those that carry the heat.", "Half of the heat is carried by phonons below 51 cm⁻¹, and nine tenths below 94, in a spectrum that reaches 347 and whose widest gap runs from 273 to 321. Half is carried by free paths of over 0.87 nm, in modes that hold 2.1% of the heat capacity. Half is carried by phonons that are faster than 1.4 km/s, and half by those that live longer than 0.56 ps. These medians follow whichever modes still carry the heat, so more scattering can raise them.", "By frequency, in steps of 20 cm⁻¹ from zero, the shares of the heat are 25, 16, 17, 19, 13, 3 and 1%, with 4% above 140. By branch, counted from the lowest at each wavevector, the first 6 carry 14, 16, 6, 3, 5 and 5%, and the other 18 together 51%.", "These are the 8 modes with the largest shares of the heat on this mesh of 1,430 wavevectors, each with its number of equivalent wavevectors, its frequency, speed and lifetime, and their joint share: branch 1 at q = (1/5, 0, −1/11), ×2, 8 cm⁻¹, 1.6 km/s, 14 ps, 2.3%; branch 1 at q = (0, 0, 1/11), ×2, 8 cm⁻¹, 1.6 km/s, 12 ps, 2.2%; branch 1 at q = (1/5, 1/13, −1/11), ×4, 8 cm⁻¹, 1.3 km/s, 8.2 ps, 1.5%; branch 2 at q = (0, 1/13, 1/11), ×4, 12 cm⁻¹, 2.1 km/s, 2.7 ps, 1.3%; branch 1 at q = (0, 1/13, 1/11), ×4, 7 cm⁻¹, 1.2 km/s, 9.0 ps, 1.3%; branch 2 at q = (1/5, 1/13, −1/11), ×4, 11 cm⁻¹, 2.0 km/s, 2.8 ps, 1.2%; branch 2 at q = (1/5, 0, 0), ×2, 9 cm⁻¹, 1.5 km/s, 6.7 ps, 1.0%; branch 2 at q = (0, 0, 1/11), ×2, 10 cm⁻¹, 1.7 km/s, 4.5 ps, 0.9%. The modes nearest Γ also stand for the longer waves that the mesh misses, so their shares, and those of the lowest frequencies, depend on the mesh. The four-phonon rates are sampled at random, so the lifetime and share of a mode that is scattered mostly that way can be far off.", "It would be 46% higher without four-phonon scattering, the same with one isotope of each element, and the same by relaxation times, which treat every collision as resisting the flow. Tunnelling between modes gives 74% of it, or 0.24 W/(m K), which is left out of the shares of the heat above. Our own correction for the longest sound waves, which phono3py's mesh samples poorly, gives 2% of the conductivity. In grains of 100 nm, whose walls scatter every phonon, it is 0.32 W/(m K), or 100% as much. That includes 0.24 W/(m K) of tunnelling, which was calculated again with the walls' scattering added to the modes' widths. Of the heat in those grains, tunnelling aside, half is carried below 53 cm⁻¹ and nine tenths below 94, and the lowest three branches carry 34%. With tunnelling, the conductivity within such a grain is 0.30 W/(m K) along a, 0.32 along b and 0.34 along c. Tunnelling isn't calculated again for the mean values without four-phonon scattering and with one isotope of each element, but is held at 0.24 W/(m K).", "By the fitted force constants, the lowest optical mode at Γ is 26 cm⁻¹, with 51% of its kinetic energy on Ag, 22% on Cd and 17% on Se; and the lowest mode of the waves that double the cell, at the zone-boundary point q = (1, 0, 0), is 12 cm⁻¹, with 77% of its kinetic energy on Ag and 16% on Se. Under 40 cm⁻¹ the fit can be off by tens of cm⁻¹, and can hide a weak instability. A mode can be low because its atoms are heavy, so these shares needn't show which atom is held most loosely.", "At 600 K its phonons are strongly damped. Heat then also shifts their frequencies, which is left out, and can change the value by a third or more.", "In its harmonic spectrum, by frozen waves, a mode at Γ or on the zone's boundary is too soft, beside the calculation's noise, to be sure of its frequency or that it's real."]}, "run_times": {"this_property": ["Drawing of randomly displaced supercells: 2 s on 4 vCPUs (Intel Xeon).", "r²SCAN+rVV10 single point, 182 runs: from 15 s (32 atoms, 18 k-points) to 79 s (40 atoms, 60 k-points) on 16 vCPUs, summing to 1.7 h.", "r²SCAN DFPT permittivity and Born charges with their ground state (8 atoms, 200 k-points, further k-points of its own for the field's response): 8 s on one H100 GPU.", "phono3py and FourPhonon, phonon Boltzmann transport with three-phonon scattering and randomly sampled four-phonon processes, after a fit of force constants to given forces (8 atoms, 1,430 three-phonon q-points): 7.4 min on 16 vCPUs (Intel Xeon).", "Together these used 29 vCPU-hours and 8 s of an H100."]}}